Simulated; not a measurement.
{"formula": "NaTl3Fe2Cl8", "space_group": "C2", "property": "band gap", "method": {"name": "HSE06, without phonons or spin–orbit coupling, but for the values that name the coupling", "program": "dft", "known_error": "In our tests on 44 magnetic insulators of 3d metals, HSE06 missed the measured gap, mostly an edge of absorption, by 0.7 eV on average, and was usually too wide."}, "notes": ["Whether the gap is direct is judged in the zone of the magnetic cell, which is twice as large as the crystal's primitive cell and folds its bands.", "Excitations within a partly filled d shell can absorb light far below this gap.", "That is with the moments along c, and is only an estimate, since a magnet's band edges may be other states in the two methods.", "The remaining notes are on the crystal's structure and ground state.", "r²SCAN+U+rVV10 can choose the wrong magnetic order, or give one to a crystal that really has none.", "With a U, an order of the d orbitals can distort a crystal far more than it really does."], "structure": {"cell": {"a": 12.48, "b": 7.013, "c": 8.863, "beta": 90.07}, "sites": [["Na", "2a", 0, 0, 0], ["Tl", "2b", 0, 0.0521, 0.5], ["Tl", "4c", 0.1668, 0.4994, 0.1168], ["Fe", "4c", 0.1702, 0.5071, 0.687], ["Cl", "4c", 0.0605, 0.2838, 0.8142], ["Cl", "4c", 0.1003, 0.7797, 0.7906], ["Cl", "4c", 0.1671, 0.961, 0.1881], ["Cl", "4c", 0.1765, 0.3782, 0.4517]], "relaxed_in": "r²SCAN+U+rVV10 (U = 2.5 eV on Fe)", "starting_structure": "a calculated one from the Alexandria database"}, "values": {"band_gap_eV": 3.76, "gap_type": "direct", "least_direct_gap_eV": 3.76, "band_gap_with_spin_orbit_eV": 3.72, "sizes_of_the_largest_moments_within_atomic_spheres_μB": {"Fe": 3.48}}, "ground_state": {"method": "r²SCAN+U+rVV10", "program": "dft", "energy_above_hull_meV_per_atom": 66, "band_gap_eV": 3.08, "band_gap_with_spin_orbit_eV": 3.04, "magnetic_order": "antiferromagnetic"}, "notes_on_the_results": {"notes": ["The gap with spin–orbit coupling is HSE06's, less the 0.04 eV that the coupling takes from the gap in r²SCAN+U+rVV10 on this structure.", "The remaining notes are on the crystal's structure and ground state.", "The crystal's relaxation began in space group P-3m1 with 14 atoms in the primitive cell, and didn't keep that symmetry."]}, "run_times": {"this_property": ["HSE06 single point with band energies (28 atoms, 12 k-points, bands at 7 k-points, spin-polarised): 76 s on 32 vCPUs (AMD EPYC)."]}}